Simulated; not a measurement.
{"material": "amorphous Ti₀.₈Ga₀.₂O₁.₆₃N₀.₁₈ on GaN", "family": "amorphous insulators on GaN and silicon carbide", "design": {"channel": "GaN", "host": "Ti", "guest": "Ga", "share": 0.2, "nitrogen": 0.1}, "what": "one periodic stack of amorphous Ti₀.₈Ga₀.₂O₁.₆₃N₀.₁₈ and GaN(0001), with two interfaces", "formula": "Ga128Ti32H18N128O73", "method": "Quenched from the melt with the learned potential PET-MAD, and partly relaxed in r²SCAN with the channel's inner planes held. The barriers use this stack's line-up, HSE06 edges for the channel, and dielectric-dependent PBE0 edges for the vibrating glass. The channel is two mirrored halves, whose backs are capped with hydrogen and face each other across a gap.", "check_against_measurements": {"summary": "Barriers for holes were compared with 18 photoemission values from three groups, mostly of simple oxides on GaN. A change of insulator within one group's values was 0.63 eV off, against 1.03 eV for predicting no change, but among the metal oxides alone it was hardly better than predicting no change. Barriers for electrons failed the same check (1.6 eV off, no better than no change), and oxynitrides, the interface's own dipole and the other properties are unchecked.", "properties": {"barrier for holes": {"bar": "missed, with an error in a change of 0.63 eV, where 0.5 was allowed and predicting no change gives 1.03", "least_change_taken_as_resolved": "0.65 eV"}}, "failed": {"barrier for electrons": "an error in a change of 1.63 eV, against a bar of 0.50 and 1.60 for predicting no change"}}, "known_limit": "Against 12 measured cases on GaN and SiC, ten of this method's conduction edges were within about 0.8 eV, as often high as low. MgO's was about 3 eV too low, and that of an oxide of Al and Ti 1.5 eV too high. So a change in the barrier for electrons between insulators was no better than predicting none.", "caveats": ["By our own rule, a cell is partly crystallised if its cations' strongest Bragg peak is over half a perfect crystal's. Glassy ones have 0.15 to 0.4 of it, and some lie between.", "The hybrid's gaps of these glasses can miss those of real films by about 2 eV either way. Silica's is 9.9 eV against a measured 8.9 (Afanas'ev and Stesmans, 2000), and MgO's barriers on GaN are 2.3 eV for holes and 0.1 for electrons, against a measured 1.2 and 2.8 (Supardan and colleagues, 2019)."], "against_photoemission": "This very pair wasn't compared. In the check's TiO₂ on GaN, the insulator's conduction edge over the channel's valence edge is 0.53 eV above one group's measured value, and the barrier for holes is 0.34 eV above one group's measured value. Nitrogen moves the valence edge, and this design may miss by another amount.", "quench_ps": 13.8, "partly_crystallised": false, "strongest_bragg_peak_of_the_cations": 0.312, "barriers_ev": {"electrons": 0.587, "holes": 0.559}, "r2scan_gap_at_one_k_point_ev": 2.42, "largest_force_left_ev_angstrom": 0.106, "structure_from_learned_potential": {"lattice_angstrom": [[9.567, 5.524, 0.0], [-9.567, 5.524, 0.0], [0.0, 0.0, 45.961]], "sites_fractional": [["Ga", 0.9991, 0.4987, 0.6106], ["Ga", 0.1606, 0.8337, 0.6113], ["Ga", 0.9963, 0.9994, 0.6086], ["Ga", 0.1632, 0.3301, 0.6085], ["Ga", 0.3322, 0.6642, 0.6085], ["Ga", 0.3305, 0.163, 0.6101], ["Ga", 0.4975, 0.4994, 0.6113], ["Ga", 0.662, 0.8318, 0.61], ["Ga", 0.4912, 0.9932, 0.6101], ["Ga", 0.6673, 0.3367, 0.6114], ["Ga", 0.829, 0.6625, 0.6091], ["Ga", 0.8323, 0.1686, 0.6115], ["N", 0.1646, 0.6678, 0.597], ["N", 0.3274, 0.9957, 0.5956], ["N", 0.1647, 0.1635, 0.5958], ["N", 0.331, 0.4969, 0.5958], ["N", 0.4965, 0.8314, 0.5952], ["N", 0.4987, 0.3322, 0.5975], ["N", 0.6633, 0.6655, 0.5965], ["N", 0.8293, 0.0009, 0.5969], ["N", 0.662, 0.1645, 0.5986], ["N", 0.8343, 0.4997, 0.5957], ["N", 0.995, 0.8319, 0.5962], ["N", 0.9976, 0.3328, 0.5959], ["Ga", 0.1661, 0.667, 0.5542], ["Ga", 0.3324, 0.9991, 0.5538], ["Ga", 0.1669, 0.1662, 0.5535], ["Ga", 0.3336, 0.4996, 0.5536], ["Ga", 0.4996, 0.8333, 0.5534], ["Ga", 0.5001, 0.3333, 0.5545], ["Ga", 0.6659, 0.6664, 0.554], ["Ga", 0.8325, 0.0004, 0.5541], ["Ga", 0.6661, 0.1665, 0.5548], ["Ga", 0.8338, 0.4999, 0.5537], ["Ga", 0.9998, 0.833, 0.5537], ["Ga", 0.9996, 0.3335, 0.5537], ["N", 0.0, 0.5, 0.54], ["N", 0.1667, 0.8333, 0.54], ["N", 0.0, 0.0, 0.54], ["N", 0.1667, 0.3333, 0.54], ["N", 0.3333, 0.6667, 0.54], ["N", 0.3333, 0.1667, 0.54], ["N", 0.5, 0.5, 0.54], ["N", 0.6667, 0.8333, 0.54], ["N", 0.5, 0.0, 0.54], ["N", 0.6667, 0.3333, 0.54], ["N", 0.8333, 0.6667, 0.54], ["N", 0.8333, 0.1667, 0.54], ["Ga", 0.0, 0.5, 0.4975], ["Ga", 0.1667, 0.8333, 0.4975], ["Ga", 0.0, 0.0, 0.4975], ["Ga", 0.1667, 0.3333, 0.4975], ["Ga", 0.3333, 0.6667, 0.4975], ["Ga", 0.3333, 0.1667, 0.4975], ["Ga", 0.5, 0.5, 0.4975], ["Ga", 0.6667, 0.8333, 0.4975], ["Ga", 0.5, 0.0, 0.4975], ["Ga", 0.6667, 0.3333, 0.4975], ["Ga", 0.8333, 0.6667, 0.4975], ["Ga", 0.8333, 0.1667, 0.4975], ["N", 0.1667, 0.6667, 0.4835], ["N", 0.3333, 1.0, 0.4835], ["N", 0.1667, 0.1667, 0.4835], ["N", 0.3333, 0.5, 0.4835], ["N", 0.5, 0.8333, 0.4835], ["N", 0.5, 0.3333, 0.4835], ["N", 0.6667, 0.6667, 0.4835], ["N", 0.8333, 1.0, 0.4835], ["N", 0.6667, 0.1667, 0.4835], ["N", 0.8333, 0.5, 0.4835], ["N", 0.0, 0.8333, 0.4835], ["N", 1.0, 0.3333, 0.4835], ["Ga", 0.1667, 0.6667, 0.4409], ["Ga", 0.3333, 1.0, 0.4409], ["Ga", 0.1667, 0.1667, 0.4409], ["Ga", 0.3333, 0.5, 0.4409], ["Ga", 0.5, 0.8333, 0.4409], ["Ga", 0.5, 0.3333, 0.4409], ["Ga", 0.6667, 0.6667, 0.4409], ["Ga", 0.8333, 1.0, 0.4409], ["Ga", 0.6667, 0.1667, 0.4409], ["Ga", 0.8333, 0.5, 0.4409], ["Ga", 0.0, 0.8333, 0.4409], ["Ga", 1.0, 0.3333, 0.4409], ["N", 0.0, 0.5, 0.427], ["N", 0.1667, 0.8333, 0.427], ["N", 0.0, 0.0, 0.427], ["N", 0.1667, 0.3333, 0.427], ["N", 0.3333, 0.6667, 0.427], ["N", 0.3333, 0.1667, 0.427], ["N", 0.5, 0.5, 0.427], ["N", 0.6667, 0.8333, 0.427], ["N", 0.5, 0.0, 0.427], ["N", 0.6667, 0.3333, 0.427], ["N", 0.8333, 0.6667, 0.427], ["N", 0.8333, 0.1667, 0.427], ["Ga", 0.0, 0.5, 0.3844], ["Ga", 0.1667, 0.8333, 0.3844], ["Ga", 0.0, 0.0, 0.3844], ["Ga", 0.1667, 0.3333, 0.3844], ["Ga", 0.3333, 0.6667, 0.3844], ["Ga", 0.3333, 0.1667, 0.3844], ["Ga", 0.5, 0.5, 0.3844], ["Ga", 0.6667, 0.8333, 0.3844], ["Ga", 0.5, 0.0, 0.3844], ["Ga", 0.6667, 0.3333, 0.3844], ["Ga", 0.8333, 0.6667, 0.3844], ["Ga", 0.8333, 0.1667, 0.3844], ["N", 0.1667, 0.6667, 0.3705], ["N", 0.3333, 1.0, 0.3705], ["N", 0.1667, 0.1667, 0.3705], ["N", 0.3333, 0.5, 0.3705], ["N", 0.5, 0.8333, 0.3705], ["N", 0.5, 0.3333, 0.3705], ["N", 0.6667, 0.6667, 0.3705], ["N", 0.8333, 1.0, 0.3705], ["N", 0.6667, 0.1667, 0.3705], ["N", 0.8333, 0.5, 0.3705], ["N", 0.0, 0.8333, 0.3705], ["N", 1.0, 0.3333, 0.3705], ["H", 0.3333, 1.0, 0.3483], ["H", 0.1667, 0.1667, 0.3483], ["H", 0.3333, 0.5, 0.3483], ["H", 0.5, 0.8333, 0.3483], ["H", 0.6667, 0.6667, 0.3483], ["H", 0.6667, 0.1667, 0.3483], ["H", 0.8333, 0.5, 0.3483], ["H", 0.0, 0.8333, 0.3483], ["H", 1.0, 0.3333, 0.3483], ["Ga", 0.9976, 0.496, 0.9975], ["Ga", 0.1608, 0.8316, 0.9982], ["Ga", 0.0007, 0.0016, 0.0024], ["Ga", 0.1615, 0.331, 0.9994], ["Ga", 0.3321, 0.6708, 0.999], ["Ga", 0.3305, 0.1691, 0.0015], ["Ga", 0.5005, 0.5024, 0.0002], ["Ga", 0.6654, 0.8324, 0.002], ["Ga", 0.4988, 0.0026, 0.0009], ["Ga", 0.6628, 0.3325, 0.0001], ["Ga", 0.8323, 0.6691, 0.999], ["Ga", 0.828, 0.1655, 0.0023], ["N", 0.1624, 0.6649, 0.0123], ["N", 0.3294, 0.9993, 0.0128], ["N", 0.1658, 0.1696, 0.0153], ["N", 0.3306, 0.5011, 0.012], ["N", 0.4987, 0.8355, 0.0146], ["N", 0.4988, 0.3353, 0.0147], ["N", 0.6651, 0.6662, 0.0148], ["N", 0.8316, 0.9999, 0.0144], ["N", 0.6631, 0.1681, 0.0151], ["N", 0.8322, 0.5, 0.012], ["N", 0.998, 0.8328, 0.015], ["N", 0.9972, 0.3323, 0.0145], ["Ga", 0.1657, 0.6663, 0.0554], ["Ga", 0.3322, 0.9993, 0.056], ["Ga", 0.1667, 0.1676, 0.0571], ["Ga", 0.333, 0.5002, 0.0556], ["Ga", 0.4996, 0.8334, 0.0567], ["Ga", 0.5003, 0.3339, 0.0567], ["Ga", 0.667, 0.6663, 0.0568], ["Ga", 0.8333, 0.9999, 0.057], ["Ga", 0.6661, 0.167, 0.0571], ["Ga", 0.8338, 0.5003, 0.0554], ["Ga", 0.9999, 0.8327, 0.0566], ["Ga", 0.0003, 0.334, 0.0565], ["N", 0.0, 0.5, 0.0704], ["N", 0.1667, 0.8333, 0.0704], ["N", 0.0, 0.0, 0.0704], ["N", 0.1667, 0.3333, 0.0704], ["N", 0.3333, 0.6667, 0.0704], ["N", 0.3333, 0.1667, 0.0704], ["N", 0.5, 0.5, 0.0704], ["N", 0.6667, 0.8333, 0.0704], ["N", 0.5, 0.0, 0.0704], ["N", 0.6667, 0.3333, 0.0704], ["N", 0.8333, 0.6667, 0.0704], ["N", 0.8333, 0.1667, 0.0704], ["Ga", 0.0, 0.5, 0.113], ["Ga", 0.1667, 0.8333, 0.113], ["Ga", 0.0, 0.0, 0.113], ["Ga", 0.1667, 0.3333, 0.113], ["Ga", 0.3333, 0.6667, 0.113], ["Ga", 0.3333, 0.1667, 0.113], ["Ga", 0.5, 0.5, 0.113], ["Ga", 0.6667, 0.8333, 0.113], ["Ga", 0.5, 0.0, 0.113], ["Ga", 0.6667, 0.3333, 0.113], ["Ga", 0.8333, 0.6667, 0.113], ["Ga", 0.8333, 0.1667, 0.113], ["N", 0.1667, 0.6667, 0.1269], ["N", 0.3333, 1.0, 0.1269], ["N", 0.1667, 0.1667, 0.1269], ["N", 0.3333, 0.5, 0.1269], ["N", 0.5, 0.8333, 0.1269], ["N", 0.5, 0.3333, 0.1269], ["N", 0.6667, 0.6667, 0.1269], ["N", 0.8333, 1.0, 0.1269], ["N", 0.6667, 0.1667, 0.1269], ["N", 0.8333, 0.5, 0.1269], ["N", 0.0, 0.8333, 0.1269], ["N", 1.0, 0.3333, 0.1269], ["Ga", 0.1667, 0.6667, 0.1695], ["Ga", 0.3333, 1.0, 0.1695], ["Ga", 0.1667, 0.1667, 0.1695], ["Ga", 0.3333, 0.5, 0.1695], ["Ga", 0.5, 0.8333, 0.1695], ["Ga", 0.5, 0.3333, 0.1695], ["Ga", 0.6667, 0.6667, 0.1695], ["Ga", 0.8333, 1.0, 0.1695], ["Ga", 0.6667, 0.1667, 0.1695], ["Ga", 0.8333, 0.5, 0.1695], ["Ga", 0.0, 0.8333, 0.1695], ["Ga", 1.0, 0.3333, 0.1695], ["N", 0.0, 0.5, 0.1835], ["N", 0.1667, 0.8333, 0.1835], ["N", 0.0, 0.0, 0.1835], ["N", 0.1667, 0.3333, 0.1835], ["N", 0.3333, 0.6667, 0.1835], ["N", 0.3333, 0.1667, 0.1835], ["N", 0.5, 0.5, 0.1835], ["N", 0.6667, 0.8333, 0.1835], ["N", 0.5, 0.0, 0.1835], ["N", 0.6667, 0.3333, 0.1835], ["N", 0.8333, 0.6667, 0.1835], ["N", 0.8333, 0.1667, 0.1835], ["Ga", 0.0, 0.5, 0.226], ["Ga", 0.1667, 0.8333, 0.226], ["Ga", 0.0, 0.0, 0.226], ["Ga", 0.1667, 0.3333, 0.226], ["Ga", 0.3333, 0.6667, 0.226], ["Ga", 0.3333, 0.1667, 0.226], ["Ga", 0.5, 0.5, 0.226], ["Ga", 0.6667, 0.8333, 0.226], ["Ga", 0.5, 0.0, 0.226], ["Ga", 0.6667, 0.3333, 0.226], ["Ga", 0.8333, 0.6667, 0.226], ["Ga", 0.8333, 0.1667, 0.226], ["N", 0.1667, 0.6667, 0.24], ["N", 0.3333, 1.0, 0.24], ["N", 0.1667, 0.1667, 0.24], ["N", 0.3333, 0.5, 0.24], ["N", 0.5, 0.8333, 0.24], ["N", 0.5, 0.3333, 0.24], ["N", 0.6667, 0.6667, 0.24], ["N", 0.8333, 1.0, 0.24], ["N", 0.6667, 0.1667, 0.24], ["N", 0.8333, 0.5, 0.24], ["N", 0.0, 0.8333, 0.24], ["N", 1.0, 0.3333, 0.24], ["H", 0.3333, 1.0, 0.2622], ["H", 0.1667, 0.1667, 0.2622], ["H", 0.3333, 0.5, 0.2622], ["H", 0.5, 0.8333, 0.2622], ["H", 0.6667, 0.6667, 0.2622], ["H", 0.6667, 0.1667, 0.2622], ["H", 0.8333, 0.5, 0.2622], ["H", 0.0, 0.8333, 0.2622], ["H", 1.0, 0.3333, 0.2622], ["N", 0.1328, 0.8227, 0.6542], ["Ti", 0.4942, 0.8144, 0.6729], ["O", 0.5324, 0.7436, 0.9109], ["O", 0.598, 0.2932, 0.8006], ["O", 0.9539, 0.105, 0.8087], ["O", 0.3701, 0.6365, 0.7583], ["O", 0.1532, 0.1803, 0.8571], ["O", 0.4895, 0.5024, 0.6513], ["O", 0.383, 0.079, 0.7049], ["O", 0.569, 0.9641, 0.697], ["O", 0.8982, 0.3762, 0.7686], ["O", 0.2049, 0.8989, 0.7642], ["O", 0.4371, 0.4488, 0.799], ["Ti", 0.6963, 0.6969, 0.9349], ["O", 0.1808, 0.3664, 0.761], ["Ti", 0.6265, 0.5691, 0.8681], ["O", 0.4993, 0.7073, 0.7049], ["O", 0.6279, 0.8361, 0.6489], ["Ti", 0.3143, 0.5212, 0.7896], ["O", 0.9848, 0.996, 0.65], ["O", 0.62, 0.2991, 0.9601], ["Ti", 0.5128, 0.8427, 0.9423], ["O", 0.3304, 0.2972, 0.9134], ["O", 0.0261, 0.0153, 0.9627], ["Ti", 0.3218, 0.9905, 0.6708], ["Ti", 0.7157, 0.0859, 0.7155], ["Ti", 0.5405, 0.2435, 0.7176], ["O", 0.0351, 0.9122, 0.7034], ["O", 0.8259, 0.6707, 0.6496], ["O", 0.7514, 0.701, 0.6988], ["O", 0.9316, 0.1323, 0.7539], ["Ti", 0.8271, 0.7954, 0.8296], ["Ga", 0.1597, 0.1778, 0.9363], ["O", 0.6488, 0.7423, 0.8597], ["Ga", 0.5116, 0.1479, 0.829], ["O", 0.1245, 0.3004, 0.9596], ["O", 0.7317, 0.842, 0.8044], ["Ti", 0.7178, 0.2541, 0.7762], ["O", 0.3068, 0.6511, 0.8129], ["Ti", 0.9678, 0.8344, 0.6691], ["N", 0.1822, 0.349, 0.8152], ["Ti", 0.3408, 0.8227, 0.828], ["O", 0.1124, 0.0642, 0.7537], ["Ti", 0.4824, 0.3401, 0.9409], ["O", 0.803, 0.2719, 0.9131], ["O", 0.8592, 0.5066, 0.698], ["Ti", 0.7836, 0.1887, 0.8761], ["Ti", 0.3217, 0.2984, 0.8271], ["O", 0.5978, 0.0031, 0.9097], ["Ti", 0.8354, 0.3528, 0.6749], ["O", 0.8074, 0.1668, 0.962], ["Ti", 0.5582, 0.4098, 0.7698], ["O", 0.321, 0.6454, 0.6494], ["O", 0.9437, 0.3054, 0.8576], ["Ti", 0.0194, 0.8378, 0.7653], ["O", 0.9701, 0.9202, 0.8554], ["O", 0.557, 0.385, 0.697], ["O", 0.7231, 0.108, 0.7946], ["O", 0.7638, 0.6131, 0.8405], ["Ga", 0.1641, 0.6676, 0.6647], ["O", 0.6386, 0.542, 0.9068], ["O", 0.5188, 0.2215, 0.9111], ["O", 0.4395, 0.945, 0.6491], ["Ti", 0.6669, 0.7346, 0.7292], ["Ti", 0.6253, 0.1622, 0.9327], ["O", 0.1032, 0.5417, 0.732], ["Ga", 0.3229, 0.4634, 0.6667], ["O", 0.4656, 0.4063, 0.8587], ["O", 0.5197, 0.0102, 0.9602], ["O", 0.631, 0.1445, 0.7443], ["N", 0.8373, 0.8437, 0.9126], ["O", 0.6472, 0.8196, 0.9615], ["Ti", 0.9553, 0.2905, 0.941], ["O", 0.7012, 0.4001, 0.7487], ["O", 0.0164, 0.5022, 0.6516], ["Ti", 0.9682, 0.0198, 0.7239], ["O", 1.0, 0.175, 0.9131], ["Ti", 0.9519, 0.0, 0.8928], ["O", 0.3253, 0.1235, 0.6491], ["N", 0.2494, 0.4742, 0.7021], ["O", 0.9138, 0.2989, 0.7084], ["O", 0.6685, 0.9178, 0.7462], ["Ti", 0.3044, 0.6414, 0.722], ["Ga", 0.9992, 0.1637, 0.6681], ["Ti", 0.0016, 0.8618, 0.9417], ["O", 0.9851, 0.8468, 0.8043], ["O", 0.3304, 0.2084, 0.9621], ["O", 0.6028, 0.5851, 0.7514], ["Ga", 0.6996, 0.5315, 0.6775], ["O", 0.7909, 0.0225, 0.8716], ["Ga", 0.3941, 0.2335, 0.8835], ["O", 0.4447, 0.9807, 0.8091], ["Ti", 0.6, 0.8643, 0.8799], ["O", 0.1954, 0.8548, 0.838], ["O", 0.4545, 0.8454, 0.8595], ["Ti", 0.1559, 0.996, 0.8355], ["Ti", 0.7736, 0.9901, 0.7791], ["O", 0.9476, 0.6581, 0.7545], ["O", 0.6742, 0.2181, 0.6927], ["O", 0.3585, 0.7177, 0.9598], ["Ti", 0.0965, 0.1931, 0.7808], ["O", 0.1669, 0.3126, 0.6486], ["N", 0.8318, 0.7049, 0.959], ["Ti", 0.0374, 0.2304, 0.8391], ["O", 0.8609, 0.858, 0.7485], ["O", 0.9935, 0.4514, 0.9583], ["Ga", 0.2905, 0.0888, 0.766], ["O", 0.6488, 0.1842, 0.8556], ["O", 0.129, 0.8292, 0.9589], ["Ti", 0.0928, 0.3533, 0.7241], ["O", 0.1111, 0.0112, 0.9115], ["O", 0.5277, 0.5051, 0.9597], ["O", 0.2899, 0.765, 0.6947], ["N", 0.4294, 0.2559, 0.7513], ["N", 0.2285, 0.1358, 0.8023], ["O", 0.8373, 0.0199, 0.6991], ["N", 0.3536, 0.1373, 0.8486], ["Ti", 0.9144, 0.4988, 0.7381], ["O", 0.7185, 0.3872, 0.6497], ["O", 0.8681, 0.2044, 0.6514], ["O", 0.0933, 0.1993, 0.7038]]}, "structure_after_r2scan": {"lattice_angstrom": [[9.567, 5.524, 0.0], [-9.567, 5.524, 0.0], [0.0, 0.0, 45.961]], "sites_fractional": [["Ga", 0.0023, 0.4999, 0.6109], ["Ga", 0.164, 0.8343, 0.6114], ["Ga", 0.9995, 0.0001, 0.6087], ["Ga", 0.165, 0.3303, 0.6089], ["Ga", 0.3349, 0.6643, 0.6085], ["Ga", 0.334, 0.164, 0.6104], ["Ga", 0.4987, 0.4989, 0.6113], ["Ga", 0.6645, 0.8317, 0.6102], ["Ga", 0.4943, 0.9935, 0.61], ["Ga", 0.6712, 0.3365, 0.6113], ["Ga", 0.8313, 0.6625, 0.6097], ["Ga", 0.8351, 0.169, 0.6117], ["N", 0.1675, 0.6684, 0.597], ["N", 0.3304, 0.9966, 0.5957], ["N", 0.1677, 0.1644, 0.596], ["N", 0.332, 0.4966, 0.5957], ["N", 0.4993, 0.8315, 0.5953], ["N", 0.5022, 0.3325, 0.5975], ["N", 0.666, 0.6654, 0.5967], ["N", 0.8321, 0.0013, 0.5971], ["N", 0.6648, 0.1641, 0.5984], ["N", 0.8375, 0.5011, 0.5958], ["N", 0.9975, 0.8322, 0.5964], ["N", 0.9996, 0.3335, 0.596], ["Ga", 0.1665, 0.6671, 0.5543], ["Ga", 0.3327, 0.9992, 0.5539], ["Ga", 0.1674, 0.1665, 0.5537], ["Ga", 0.3335, 0.4995, 0.5537], ["Ga", 0.4999, 0.8334, 0.5535], ["Ga", 0.5005, 0.3334, 0.5546], ["Ga", 0.6664, 0.6664, 0.5542], ["Ga", 0.8328, 0.0005, 0.5542], ["Ga", 0.6665, 0.1664, 0.5548], ["Ga", 0.8342, 0.5003, 0.5539], ["Ga", 1.0, 0.8329, 0.5539], ["Ga", 0.9999, 0.3337, 0.5539], ["N", 0.0, 0.5, 0.54], ["N", 0.1667, 0.8333, 0.54], ["N", 0.0, 0.0, 0.54], ["N", 0.1667, 0.3333, 0.54], ["N", 0.3333, 0.6667, 0.54], ["N", 0.3333, 0.1667, 0.54], ["N", 0.5, 0.5, 0.54], ["N", 0.6667, 0.8333, 0.54], ["N", 0.5, 0.0, 0.54], ["N", 0.6667, 0.3333, 0.54], ["N", 0.8333, 0.6667, 0.54], ["N", 0.8333, 0.1667, 0.54], ["Ga", 0.0, 0.5, 0.4975], ["Ga", 0.1667, 0.8333, 0.4975], ["Ga", 0.0, 0.0, 0.4975], ["Ga", 0.1667, 0.3333, 0.4975], ["Ga", 0.3333, 0.6667, 0.4975], ["Ga", 0.3333, 0.1667, 0.4975], ["Ga", 0.5, 0.5, 0.4975], ["Ga", 0.6667, 0.8333, 0.4975], ["Ga", 0.5, 0.0, 0.4975], ["Ga", 0.6667, 0.3333, 0.4975], ["Ga", 0.8333, 0.6667, 0.4975], ["Ga", 0.8333, 0.1667, 0.4975], ["N", 0.1667, 0.6667, 0.4835], ["N", 0.3333, 1.0, 0.4835], ["N", 0.1667, 0.1667, 0.4835], ["N", 0.3333, 0.5, 0.4835], ["N", 0.5, 0.8333, 0.4835], ["N", 0.5, 0.3333, 0.4835], ["N", 0.6667, 0.6667, 0.4835], ["N", 0.8333, 1.0, 0.4835], ["N", 0.6667, 0.1667, 0.4835], ["N", 0.8333, 0.5, 0.4835], ["N", 0.0, 0.8333, 0.4835], ["N", 1.0, 0.3333, 0.4835], ["Ga", 0.1667, 0.6667, 0.4409], ["Ga", 0.3333, 1.0, 0.4409], ["Ga", 0.1667, 0.1667, 0.4409], ["Ga", 0.3333, 0.5, 0.4409], ["Ga", 0.5, 0.8333, 0.4409], ["Ga", 0.5, 0.3333, 0.4409], ["Ga", 0.6667, 0.6667, 0.4409], ["Ga", 0.8333, 1.0, 0.4409], ["Ga", 0.6667, 0.1667, 0.4409], ["Ga", 0.8333, 0.5, 0.4409], ["Ga", 0.0, 0.8333, 0.4409], ["Ga", 1.0, 0.3333, 0.4409], ["N", 0.0, 0.5, 0.427], ["N", 0.1667, 0.8333, 0.427], ["N", 0.0, 0.0, 0.427], ["N", 0.1667, 0.3333, 0.427], ["N", 0.3333, 0.6667, 0.427], ["N", 0.3333, 0.1667, 0.427], ["N", 0.5, 0.5, 0.427], ["N", 0.6667, 0.8333, 0.427], ["N", 0.5, 0.0, 0.427], ["N", 0.6667, 0.3333, 0.427], ["N", 0.8333, 0.6667, 0.427], ["N", 0.8333, 0.1667, 0.427], ["Ga", 0.0, 0.5, 0.3844], ["Ga", 0.1667, 0.8333, 0.3844], ["Ga", 0.0, 0.0, 0.3844], ["Ga", 0.1667, 0.3333, 0.3844], ["Ga", 0.3333, 0.6667, 0.3844], ["Ga", 0.3333, 0.1667, 0.3844], ["Ga", 0.5, 0.5, 0.3844], ["Ga", 0.6667, 0.8333, 0.3844], ["Ga", 0.5, 0.0, 0.3844], ["Ga", 0.6667, 0.3333, 0.3844], ["Ga", 0.8333, 0.6667, 0.3844], ["Ga", 0.8333, 0.1667, 0.3844], ["N", 0.1667, 0.6667, 0.3705], ["N", 0.3333, 1.0, 0.3705], ["N", 0.1667, 0.1667, 0.3705], ["N", 0.3333, 0.5, 0.3705], ["N", 0.5, 0.8333, 0.3705], ["N", 0.5, 0.3333, 0.3705], ["N", 0.6667, 0.6667, 0.3705], ["N", 0.8333, 1.0, 0.3705], ["N", 0.6667, 0.1667, 0.3705], ["N", 0.8333, 0.5, 0.3705], ["N", 0.0, 0.8333, 0.3705], ["N", 1.0, 0.3333, 0.3705], ["H", 0.3333, 1.0, 0.3483], ["H", 0.1667, 0.1667, 0.3483], ["H", 0.3333, 0.5, 0.3483], ["H", 0.5, 0.8333, 0.3483], ["H", 0.6667, 0.6667, 0.3483], ["H", 0.6667, 0.1667, 0.3483], ["H", 0.8333, 0.5, 0.3483], ["H", 0.0, 0.8333, 0.3483], ["H", 1.0, 0.3333, 0.3483], ["Ga", 0.0005, 0.497, 0.9978], ["Ga", 0.164, 0.833, 0.9985], ["Ga", 0.0034, 0.0031, 0.0025], ["Ga", 0.1645, 0.3323, 0.9997], ["Ga", 0.3344, 0.6711, 0.9988], ["Ga", 0.3324, 0.1693, 0.002], ["Ga", 0.5039, 0.5029, 0.9998], ["Ga", 0.6671, 0.8327, 0.0019], ["Ga", 0.5017, 0.0026, 0.0007], ["Ga", 0.6653, 0.3324, 0.0006], ["Ga", 0.8357, 0.6713, 0.9986], ["Ga", 0.8307, 0.1665, 0.0018], ["N", 0.1653, 0.666, 0.0124], ["N", 0.3327, 0.0002, 0.013], ["N", 0.1683, 0.1708, 0.0156], ["N", 0.3341, 0.5022, 0.012], ["N", 0.5007, 0.8356, 0.0146], ["N", 0.5013, 0.3359, 0.0148], ["N", 0.6679, 0.6671, 0.0146], ["N", 0.8336, 0.0007, 0.0142], ["N", 0.6659, 0.168, 0.0151], ["N", 0.8347, 0.5013, 0.012], ["N", 0.0011, 0.8345, 0.015], ["N", 0.9995, 0.3328, 0.0145], ["Ga", 0.1662, 0.6664, 0.0555], ["Ga", 0.3328, 0.9994, 0.0561], ["Ga", 0.1669, 0.1678, 0.0572], ["Ga", 0.3335, 0.5004, 0.0555], ["Ga", 0.4998, 0.8335, 0.0566], ["Ga", 0.5005, 0.3341, 0.0568], ["Ga", 0.6672, 0.6664, 0.0566], ["Ga", 0.8334, 0.0001, 0.0568], ["Ga", 0.6664, 0.1669, 0.057], ["Ga", 0.8342, 0.5007, 0.0554], ["Ga", 0.0001, 0.8329, 0.0566], ["Ga", 0.0004, 0.3339, 0.0565], ["N", 0.0, 0.5, 0.0704], ["N", 0.1667, 0.8333, 0.0704], ["N", 0.0, 0.0, 0.0704], ["N", 0.1667, 0.3333, 0.0704], ["N", 0.3333, 0.6667, 0.0704], ["N", 0.3333, 0.1667, 0.0704], ["N", 0.5, 0.5, 0.0704], ["N", 0.6667, 0.8333, 0.0704], ["N", 0.5, 0.0, 0.0704], ["N", 0.6667, 0.3333, 0.0704], ["N", 0.8333, 0.6667, 0.0704], ["N", 0.8333, 0.1667, 0.0704], ["Ga", 0.0, 0.5, 0.113], ["Ga", 0.1667, 0.8333, 0.113], ["Ga", 0.0, 0.0, 0.113], ["Ga", 0.1667, 0.3333, 0.113], ["Ga", 0.3333, 0.6667, 0.113], ["Ga", 0.3333, 0.1667, 0.113], ["Ga", 0.5, 0.5, 0.113], ["Ga", 0.6667, 0.8333, 0.113], ["Ga", 0.5, 0.0, 0.113], ["Ga", 0.6667, 0.3333, 0.113], ["Ga", 0.8333, 0.6667, 0.113], ["Ga", 0.8333, 0.1667, 0.113], ["N", 0.1667, 0.6667, 0.1269], ["N", 0.3333, 1.0, 0.1269], ["N", 0.1667, 0.1667, 0.1269], ["N", 0.3333, 0.5, 0.1269], ["N", 0.5, 0.8333, 0.1269], ["N", 0.5, 0.3333, 0.1269], ["N", 0.6667, 0.6667, 0.1269], ["N", 0.8333, 1.0, 0.1269], ["N", 0.6667, 0.1667, 0.1269], ["N", 0.8333, 0.5, 0.1269], ["N", 0.0, 0.8333, 0.1269], ["N", 1.0, 0.3333, 0.1269], ["Ga", 0.1667, 0.6667, 0.1695], ["Ga", 0.3333, 1.0, 0.1695], ["Ga", 0.1667, 0.1667, 0.1695], ["Ga", 0.3333, 0.5, 0.1695], ["Ga", 0.5, 0.8333, 0.1695], ["Ga", 0.5, 0.3333, 0.1695], ["Ga", 0.6667, 0.6667, 0.1695], ["Ga", 0.8333, 1.0, 0.1695], ["Ga", 0.6667, 0.1667, 0.1695], ["Ga", 0.8333, 0.5, 0.1695], ["Ga", 0.0, 0.8333, 0.1695], ["Ga", 1.0, 0.3333, 0.1695], ["N", 0.0, 0.5, 0.1835], ["N", 0.1667, 0.8333, 0.1835], ["N", 0.0, 0.0, 0.1835], ["N", 0.1667, 0.3333, 0.1835], ["N", 0.3333, 0.6667, 0.1835], ["N", 0.3333, 0.1667, 0.1835], ["N", 0.5, 0.5, 0.1835], ["N", 0.6667, 0.8333, 0.1835], ["N", 0.5, 0.0, 0.1835], ["N", 0.6667, 0.3333, 0.1835], ["N", 0.8333, 0.6667, 0.1835], ["N", 0.8333, 0.1667, 0.1835], ["Ga", 0.0, 0.5, 0.226], ["Ga", 0.1667, 0.8333, 0.226], ["Ga", 0.0, 0.0, 0.226], ["Ga", 0.1667, 0.3333, 0.226], ["Ga", 0.3333, 0.6667, 0.226], ["Ga", 0.3333, 0.1667, 0.226], ["Ga", 0.5, 0.5, 0.226], ["Ga", 0.6667, 0.8333, 0.226], ["Ga", 0.5, 0.0, 0.226], ["Ga", 0.6667, 0.3333, 0.226], ["Ga", 0.8333, 0.6667, 0.226], ["Ga", 0.8333, 0.1667, 0.226], ["N", 0.1667, 0.6667, 0.24], ["N", 0.3333, 1.0, 0.24], ["N", 0.1667, 0.1667, 0.24], ["N", 0.3333, 0.5, 0.24], ["N", 0.5, 0.8333, 0.24], ["N", 0.5, 0.3333, 0.24], ["N", 0.6667, 0.6667, 0.24], ["N", 0.8333, 1.0, 0.24], ["N", 0.6667, 0.1667, 0.24], ["N", 0.8333, 0.5, 0.24], ["N", 0.0, 0.8333, 0.24], ["N", 1.0, 0.3333, 0.24], ["H", 0.3333, 1.0, 0.2622], ["H", 0.1667, 0.1667, 0.2622], ["H", 0.3333, 0.5, 0.2622], ["H", 0.5, 0.8333, 0.2622], ["H", 0.6667, 0.6667, 0.2622], ["H", 0.6667, 0.1667, 0.2622], ["H", 0.8333, 0.5, 0.2622], ["H", 0.0, 0.8333, 0.2622], ["H", 1.0, 0.3333, 0.2622], ["N", 0.1443, 0.8266, 0.6542], ["Ti", 0.504, 0.817, 0.6735], ["O", 0.5413, 0.7449, 0.9104], ["O", 0.6132, 0.2989, 0.8003], ["O", 0.9709, 0.1116, 0.8091], ["O", 0.3849, 0.6406, 0.7583], ["O", 0.1659, 0.1853, 0.8566], ["O", 0.4871, 0.5003, 0.6506], ["O", 0.3989, 0.0837, 0.7049], ["O", 0.5876, 0.9698, 0.6962], ["O", 0.9113, 0.3772, 0.7685], ["O", 0.2191, 0.9025, 0.7646], ["O", 0.4507, 0.451, 0.799], ["Ti", 0.7079, 0.7051, 0.9342], ["O", 0.1979, 0.3692, 0.7609], ["Ti", 0.6407, 0.5777, 0.8674], ["O", 0.5109, 0.712, 0.7054], ["O", 0.6354, 0.8347, 0.6492], ["Ti", 0.3302, 0.5274, 0.7899], ["O", 0.9946, 0.9979, 0.65], ["O", 0.6257, 0.2958, 0.9608], ["Ti", 0.5157, 0.8395, 0.942], ["O", 0.3434, 0.3, 0.9138], ["O", 0.0331, 0.0204, 0.963], ["Ti", 0.3339, 0.9965, 0.6709], ["Ti", 0.7322, 0.0925, 0.7153], ["Ti", 0.556, 0.2494, 0.7173], ["O", 0.0503, 0.9155, 0.7032], ["O", 0.839, 0.6711, 0.6503], ["O", 0.7694, 0.7123, 0.6996], ["O", 0.9484, 0.1357, 0.7542], ["Ti", 0.8426, 0.8023, 0.83], ["Ga", 0.1703, 0.1845, 0.9363], ["O", 0.6683, 0.754, 0.8593], ["Ga", 0.5252, 0.1549, 0.8289], ["O", 0.1324, 0.3047, 0.9599], ["O", 0.7484, 0.8467, 0.8039], ["Ti", 0.7298, 0.2556, 0.776], ["O", 0.3246, 0.6594, 0.813], ["Ti", 0.9816, 0.84, 0.6689], ["N", 0.1975, 0.3588, 0.8151], ["Ti", 0.3566, 0.83, 0.8282], ["O", 0.1293, 0.0686, 0.7535], ["Ti", 0.4882, 0.3347, 0.9422], ["O", 0.8135, 0.2746, 0.913], ["O", 0.8767, 0.5132, 0.6983], ["Ti", 0.8016, 0.2016, 0.8752], ["Ti", 0.3355, 0.3033, 0.8277], ["O", 0.6068, 0.0036, 0.9103], ["Ti", 0.8491, 0.3541, 0.6742], ["O", 0.8135, 0.1694, 0.9615], ["Ti", 0.5724, 0.4141, 0.7699], ["O", 0.328, 0.6493, 0.6493], ["O", 0.9611, 0.3188, 0.857], ["Ti", 0.0344, 0.842, 0.7663], ["O", 0.9851, 0.924, 0.8563], ["O", 0.5766, 0.3924, 0.6963], ["O", 0.7381, 0.1118, 0.7944], ["O", 0.7793, 0.6202, 0.8403], ["Ga", 0.1748, 0.6724, 0.6652], ["O", 0.6613, 0.5578, 0.9055], ["O", 0.5303, 0.2238, 0.9117], ["O", 0.4491, 0.9498, 0.6492], ["Ti", 0.6783, 0.7411, 0.7296], ["Ti", 0.6368, 0.1611, 0.9331], ["O", 0.1166, 0.5452, 0.733], ["Ga", 0.3251, 0.4641, 0.6665], ["O", 0.4778, 0.4128, 0.8592], ["O", 0.5265, 0.0077, 0.9604], ["O", 0.6427, 0.146, 0.7442], ["N", 0.8466, 0.8555, 0.9131], ["O", 0.6506, 0.8189, 0.9615], ["Ti", 0.9643, 0.2959, 0.9409], ["O", 0.7157, 0.4042, 0.7481], ["O", 0.0273, 0.5063, 0.6516], ["Ti", 0.9855, 0.0222, 0.7244], ["O", 0.0152, 0.1843, 0.9131], ["Ti", 0.9654, 0.0087, 0.8927], ["O", 0.3328, 0.1279, 0.6494], ["N", 0.2603, 0.4785, 0.7023], ["O", 0.928, 0.3004, 0.7081], ["O", 0.6866, 0.9234, 0.7458], ["Ti", 0.3147, 0.6449, 0.7225], ["Ga", 0.0047, 0.163, 0.6692], ["Ti", 0.0122, 0.8693, 0.942], ["O", 0.0056, 0.859, 0.8053], ["O", 0.3331, 0.2049, 0.9625], ["O", 0.6167, 0.5903, 0.7511], ["Ga", 0.7303, 0.5433, 0.6812], ["O", 0.806, 0.0338, 0.8719], ["Ga", 0.4109, 0.2406, 0.8836], ["O", 0.459, 0.9877, 0.809], ["Ti", 0.6155, 0.8724, 0.8803], ["O", 0.2127, 0.8626, 0.8389], ["O", 0.4724, 0.8549, 0.8595], ["Ti", 0.1698, 0.0012, 0.836], ["Ti", 0.7909, 0.9954, 0.7791], ["O", 0.9598, 0.66, 0.7566], ["O", 0.6895, 0.2228, 0.6933], ["O", 0.3621, 0.7142, 0.9596], ["Ti", 0.1131, 0.1981, 0.781], ["O", 0.167, 0.3131, 0.6489], ["N", 0.8413, 0.7108, 0.9587], ["Ti", 0.0536, 0.2412, 0.8388], ["O", 0.8778, 0.8629, 0.749], ["O", 0.0002, 0.4541, 0.9588], ["Ga", 0.3065, 0.0931, 0.766], ["O", 0.6632, 0.1947, 0.8555], ["O", 0.1384, 0.8352, 0.9592], ["Ti", 0.106, 0.3548, 0.7244], ["O", 0.1213, 0.017, 0.912], ["O", 0.5356, 0.5023, 0.9596], ["O", 0.3024, 0.7697, 0.695], ["N", 0.4447, 0.2608, 0.7512], ["N", 0.2447, 0.142, 0.8022], ["O", 0.856, 0.0274, 0.6988], ["N", 0.3684, 0.146, 0.8485], ["Ti", 0.9279, 0.503, 0.7392], ["O", 0.7332, 0.3802, 0.6491], ["O", 0.8742, 0.2049, 0.6516], ["O", 0.1083, 0.2033, 0.7042]]}, "definitions": "The barrier for holes is the channel's valence edge less the insulator's, and that for electrons is the insulator's conduction edge less the channel's. By our own rule, the glass's valence edge passes over one filled level for every 20 anions, which in oxides usually puts it 0.2 to 0.7 eV under the highest, and with nitrogen can put it further. Its conduction edge passes over up to as many empty levels that are spread over fewer than ten atoms.", "run_times": ["r²SCAN and HSE06 on the channel's crystal (4 atoms): 11 s on 16 vCPUs (Intel Xeon).", "melt, quench and vibrations of the glass with PET-MAD, 6 runs (112 atoms): 2,235 to 2,760 s each on 4 vCPUs (AMD EPYC).", "r²SCAN relaxation of the glass in the DFT code, 6 runs (112 atoms): 263 to 817 s each on 16 vCPUs (Intel Xeon).", "levels of the glass in the DFT code, once with HSE06 and twice with dielectric-dependent PBE0, 6 runs (112 atoms): 540 to 1,491 s each on 16 vCPUs (Intel Xeon).", "melt and quench of the insulator on the channel with PET-MAD, 10 runs (289 atoms): 580 to 1,475 s each on 16 vCPUs (AMD EPYC, Intel Xeon).", "r²SCAN relaxation of the stack in the DFT code, 10 runs (379 atoms): 404 to 750 s each on 16 vCPUs (Intel Xeon)."]}